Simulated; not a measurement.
{"material": "amorphous SiO₂/largely crystalline HfO₂ with an oxide layer of Hg", "family": "dipole layers between amorphous silica and largely crystalline hafnia", "design": {"dopant": "Hg", "codopant": null, "share": 50}, "added_cations_1e14_per_cm2": {"Hg": 7.26}, "method": "Learned potentials made this structure. NEP89 quenched the two films, and PET-MAD relaxed them, and then, with every mass set to 25 u, melted the middle of the stack at 5000 K, held it at 3200 K for 4.5 ps, cooled it to 1400 K in 9 ps and then to 100 K, and relaxed it. r²SCAN at 500 eV (PAW, Γ point, dipole correction) then relaxed it for up to 12 steps, towards 0.12 eV/Å. Atoms tagged 0 stayed where the potentials put them, and those tagged 2 moved as one body. The undoped stacks' and crystalline oxides' values were calculated beforehand in the DFT code, with the same PAW files. A threshold shift is the vacuum step of a blank, which is the same stack with a layer of HfO₂, less this stack's.", "check_against_measurements": "This method missed its check: for six elements, differences between mean shifts were 0.32 V off, where 0.25 was allowed and predicting no change gives 0.44. That supports a large change's direction, and not its size. The other quantities are unchecked. No measured shift was compared for Hg.", "limits": "There is no silicon channel, gate metal or fixed charge, and the layer was put at the interface by hand. The potentials have no explicit long-range electrostatics. PET-MAD's energies favour large dipoles more than r²SCAN's do, so it probably exaggerates differences between layers. The slab's free faces can set its gap. The melt's height is fixed by an assumed volume for each oxide, which the added thickness mostly repeats.", "note": "This is one small glass. Its step scatters from glass to glass by 0.6 to 1.2 V, depending on the layer, so only the mean of many is a prediction. A state's shares are as the DFT code divides it among the atoms, and another division would give other shares.", "zero_of_the_shifts": "The blank only adds HfO₂ to HfO₂, which should shift nothing, yet its vacuum step lies 0.26 ± 0.05 V from that of the stack with no layer, for an unknown cause. So the zero of these shifts is unsure by about that much, and those from the blank were mostly more negative than the measured ones.", "r2SCAN": {"vacuum_step_hafnia_less_silica_eV": -0.931, "slab_gap_eV": 1.109, "highest_filled_state_shares": {"O": 0.83, "Si": 0.0, "Hf": 0.04, "Hg": 0.13}, "lowest_empty_state_shares": {"O": 0.58, "Si": 0.01, "Hf": 0.02, "Hg": 0.39}, "threshold_shift_V": -0.483, "largest_force_left_eV_per_angstrom": 0.285, "dopants": {"Hg": {"effective_coordination_number": 2.64, "oxygen_bond_angstrom": 2.112, "share_of_its_oxygens_on_Si": 0.5, "share_of_its_oxygens_on_Hf": 0.67}}, "Si_O_Si_bridges": 41, "oxygens_on_one_Si": 14, "O_O_bonds": 0}, "structure_from_the_learned_potentials": {"cell_angstrom": [10.5, 10.5, 29.0], "elements": "O O O O O Si Si O Si Si Si O Si Si O O O Si O Si Si O O Si Si Si O O O O O Si O O O O O O O O Si O O O Si O O O O O O O O Si O O O Si Si O Si Si Si O Si O Si O O O O O Hf O O O Hf O Hf O O O O O O O Hf O O O Hf Hf O O O O Hf O O O O O O Hf Hf O Hf O Hf O O Hf O O Hf Hf O O Hf O Hf O Hf O Hf O Hf O O Hf O Hf O O Hf O O O O O O O Hf Hf O O Hg O Hg Hg O Hg O Hg O Hg O O Hg Hg", "tags": "1010110000001111001011010011000100110011101000010101110010110100101101102112222212121122122122212121111111122221112221122112111222121212212112111111111111111111", "positions_angstrom": [[7.799, 5.505, 12.528], [6.463, 9.793, 5.273], [9.22, 3.336, 12.726], [7.145, 3.904, 5.654], [2.256, 4.722, 12.802], [9.283, 0.847, 9.037], [5.062, 9.721, 6.111], [4.737, 3.018, 6.197], [2.286, 0.317, 6.191], [1.471, 7.931, 7.46], [6.609, 5.971, 8.546], [3.157, 4.156, 7.927], [2.485, 7.246, 10.239], [9.081, 4.711, 11.946], [1.527, 7.989, 9.119], [4.011, 7.829, 10.263], [5.326, 6.929, 8.172], [5.747, 4.28, 6.389], [1.964, 7.235, 11.765], [3.699, 2.698, 7.387], [10.279, 10.059, 11.577], [5.206, 2.864, 11.077], [3.79, 0.089, 5.555], [2.305, 3.313, 13.644], [8.681, 3.822, 6.222], [6.807, 9.943, 8.54], [1.38, 10.229, 11.465], [0.285, 0.852, 15.564], [4.597, 8.189, 6.001], [6.177, 4.528, 7.94], [0.676, 4.201, 8.566], [4.042, 2.198, 10.165], [8.748, 3.639, 7.842], [8.982, 10.395, 5.334], [10.422, 5.634, 12.063], [6.503, 6.454, 10.133], [1.889, 9.407, 6.902], [8.011, 6.479, 7.825], [9.806, 2.203, 9.73], [7.639, 0.778, 8.954], [2.18, 4.289, 9.19], [4.516, 2.015, 8.606], [2.273, 1.946, 12.707], [9.978, 0.842, 7.55], [9.97, 1.032, 5.934], [5.452, 10.163, 7.65], [8.366, 7.775, 5.511], [2.631, 3.059, 10.144], [2.732, 6.909, 7.207], [9.901, 8.611, 12.177], [0.962, 0.732, 5.326], [1.072, 6.676, 14.199], [3.666, 0.749, 10.812], [1.332, 6.065, 12.725], [9.45, 2.54, 5.575], [2.49, 1.681, 7.064], [3.384, 10.046, 13.132], [7.912, 9.303, 5.852], [6.773, 0.88, 15.479], [6.404, 9.061, 9.822], [9.066, 6.73, 6.566], [5.608, 7.83, 10.575], [4.341, 6.862, 6.862], [4.889, 5.607, 5.957], [2.646, 0.502, 12.071], [9.337, 5.275, 5.884], [9.71, 3.704, 9.137], [6.396, 0.327, 18.84], [0.046, 7.358, 6.896], [2.506, 5.678, 9.87], [9.0, 4.578, 10.282], [7.828, 9.237, 7.486], [9.626, 9.371, 22.187], [1.694, 5.867, 19.838], [4.526, 4.113, 18.137], [0.239, 0.621, 21.908], [6.958, 7.621, 23.278], [5.807, 2.371, 23.717], [4.367, 2.369, 22.198], [2.998, 9.362, 23.66], [1.62, 9.385, 19.493], [0.554, 5.871, 23.723], [3.77, 3.251, 14.362], [5.807, 5.874, 23.717], [5.841, 1.875, 16.351], [1.652, 7.272, 17.634], [6.959, 4.122, 23.283], [2.997, 5.866, 23.671], [6.015, 5.895, 16.418], [0.24, 4.119, 21.911], [9.624, 2.371, 22.19], [5.316, 9.431, 17.732], [2.961, 0.619, 21.712], [5.487, 4.119, 21.901], [2.998, 2.362, 23.676], [3.947, 0.538, 17.998], [9.625, 5.871, 22.186], [4.217, 2.335, 20.072], [0.555, 2.368, 23.727], [7.075, 2.719, 19.057], [8.956, 9.379, 20.021], [9.42, 0.848, 17.984], [7.071, 10.015, 16.356], [5.334, 2.129, 18.296], [0.366, 5.828, 18.31], [6.047, 0.318, 14.07], [2.727, 7.726, 19.53], [5.488, 7.617, 21.892], [4.37, 5.867, 22.197], [2.964, 7.607, 21.712], [8.246, 2.375, 23.655], [8.285, 7.541, 19.481], [9.397, 2.399, 20.157], [4.198, 5.882, 20.051], [1.707, 7.616, 23.297], [1.705, 4.116, 23.303], [8.215, 4.121, 21.698], [8.096, 1.67, 14.985], [5.426, 6.043, 18.428], [8.214, 0.625, 21.698], [6.955, 0.622, 23.281], [7.07, 5.683, 19.461], [2.751, 0.494, 19.632], [8.246, 9.372, 23.648], [2.835, 4.057, 19.454], [1.799, 2.247, 19.358], [8.254, 0.782, 19.513], [2.962, 4.109, 21.719], [0.556, 9.369, 23.724], [4.372, 9.367, 22.189], [9.742, 0.652, 12.615], [1.707, 0.617, 23.299], [1.668, 4.317, 17.788], [0.243, 7.622, 21.903], [8.42, 4.096, 19.525], [5.807, 9.371, 23.711], [8.247, 5.875, 23.65], [4.148, 9.329, 20.084], [8.217, 7.619, 21.696], [6.658, 7.945, 18.348], [4.185, 7.663, 18.085], [5.485, 0.621, 21.896], [9.842, 1.963, 14.06], [4.746, 8.893, 13.892], [4.714, 9.208, 15.844], [9.55, 5.905, 20.068], [2.781, 7.225, 15.924], [9.485, 4.344, 17.903], [7.701, 7.217, 16.018], [8.19, 7.489, 12.116], [3.971, 7.127, 14.265], [5.698, 1.727, 12.646], [0.954, 3.183, 14.523], [9.408, 9.904, 16.383], [5.81, 8.134, 12.17], [9.88, 7.82, 14.642], [9.384, 7.292, 17.863], [9.709, 10.155, 10.038], [4.864, 4.692, 15.222], [0.51, 2.37, 17.322]]}, "structure_after_r2SCAN": {"cell_angstrom": [10.5, 10.5, 29.0], "elements": "O O O O O Si Si O Si Si Si O Si Si O O O Si O Si Si O O Si Si Si O O O O O Si O O O O O O O O Si O O O Si O O O O O O O O Si O O O Si Si O Si Si Si O Si O Si O O O O O Hf O O O Hf O Hf O O O O O O O Hf O O O Hf Hf O O O O Hf O O O O O O Hf Hf O Hf O Hf O O Hf O O Hf Hf O O Hf O Hf O Hf O Hf O Hf O O Hf O Hf O O Hf O O O O O O O Hf Hf O O Hg O Hg Hg O Hg O Hg O Hg O O Hg Hg", "tags": "1010110000001111001011010011000100110011101000010101110010110100101101102112222212121122122122212121111111122221112221122112111222121212212112111111111111111111", "positions_angstrom": [[8.043, 5.414, 12.691], [6.463, 9.793, 5.273], [9.535, 3.268, 12.58], [7.145, 3.904, 5.654], [2.348, 4.621, 12.753], [9.301, 0.826, 9.023], [5.062, 9.721, 6.111], [4.737, 3.018, 6.197], [2.286, 0.317, 6.191], [1.471, 7.931, 7.46], [6.609, 5.971, 8.546], [3.157, 4.156, 7.927], [2.519, 7.257, 10.242], [9.224, 4.663, 11.884], [1.556, 8.002, 9.13], [4.046, 7.844, 10.29], [5.326, 6.929, 8.172], [5.747, 4.28, 6.389], [2.051, 7.189, 11.793], [3.699, 2.698, 7.387], [10.387, 9.894, 11.397], [5.261, 2.922, 11.011], [3.79, 0.089, 5.555], [2.411, 3.213, 13.574], [8.681, 3.822, 6.222], [6.807, 9.943, 8.54], [1.502, 10.066, 11.388], [0.777, 0.55, 15.183], [4.597, 8.189, 6.001], [6.177, 4.528, 7.94], [0.676, 4.201, 8.566], [4.061, 2.252, 10.153], [8.748, 3.639, 7.842], [8.982, 10.395, 5.334], [10.583, 5.548, 11.801], [6.525, 6.42, 10.137], [1.889, 9.407, 6.902], [8.011, 6.479, 7.825], [9.825, 2.178, 9.725], [7.653, 0.758, 9.001], [2.18, 4.307, 9.183], [4.516, 2.015, 8.606], [2.049, 1.836, 12.675], [9.978, 0.842, 7.55], [9.97, 1.032, 5.934], [5.452, 10.163, 7.65], [8.366, 7.775, 5.511], [2.652, 3.102, 10.166], [2.732, 6.909, 7.207], [10.024, 8.425, 11.959], [0.962, 0.732, 5.326], [0.983, 6.385, 14.136], [3.702, 0.82, 10.841], [1.402, 5.947, 12.628], [9.45, 2.54, 5.575], [2.49, 1.681, 7.064], [3.497, 10.103, 13.13], [7.912, 9.303, 5.852], [7.151, 0.763, 15.129], [6.422, 9.044, 9.807], [9.066, 6.73, 6.566], [5.648, 7.802, 10.537], [4.341, 6.862, 6.862], [4.889, 5.607, 5.957], [2.672, 0.444, 12.042], [9.337, 5.275, 5.884], [9.71, 3.679, 9.126], [6.807, 0.206, 18.471], [0.046, 7.358, 6.896], [2.539, 5.699, 9.842], [8.942, 4.532, 10.26], [7.828, 9.237, 7.486], [10.088, 9.256, 21.772], [2.118, 5.736, 19.452], [4.904, 3.969, 17.737], [0.701, 0.506, 21.492], [7.42, 7.506, 22.863], [6.268, 2.256, 23.302], [4.829, 2.254, 21.782], [3.46, 9.248, 23.244], [2.032, 9.296, 19.197], [1.016, 5.757, 23.308], [3.918, 2.994, 14.104], [6.269, 5.76, 23.302], [6.222, 1.779, 15.968], [1.902, 7.27, 17.354], [7.421, 4.007, 22.868], [3.459, 5.751, 23.256], [6.382, 5.526, 16.003], [0.702, 4.005, 21.495], [10.086, 2.257, 21.775], [5.603, 9.27, 17.614], [3.423, 0.505, 21.297], [5.949, 4.004, 21.486], [3.46, 2.247, 23.261], [4.322, 0.485, 17.643], [10.087, 5.757, 21.771], [4.625, 2.23, 19.673], [1.017, 2.254, 23.312], [7.483, 2.592, 18.692], [9.38, 9.26, 19.505], [9.753, 0.934, 17.496], [7.569, 9.881, 15.954], [5.734, 2.011, 17.924], [0.799, 5.687, 17.917], [6.404, 0.227, 13.736], [3.091, 7.619, 19.186], [5.95, 7.503, 21.477], [4.832, 5.752, 21.782], [3.426, 7.492, 21.296], [8.708, 2.26, 23.24], [8.675, 7.42, 19.081], [9.838, 2.283, 19.726], [4.638, 5.721, 19.657], [2.169, 7.502, 22.881], [2.167, 4.001, 22.888], [8.676, 4.006, 21.283], [8.497, 1.572, 14.714], [5.803, 5.901, 18.041], [8.676, 0.51, 21.283], [7.417, 0.507, 22.865], [7.492, 5.529, 19.016], [3.112, 0.442, 19.261], [8.708, 9.257, 23.233], [3.273, 3.943, 19.102], [2.171, 2.176, 19.01], [8.67, 0.678, 19.115], [3.424, 3.994, 21.304], [1.018, 9.254, 23.309], [4.833, 9.253, 21.774], [9.798, 0.482, 12.406], [2.169, 0.502, 22.883], [2.091, 4.222, 17.396], [0.704, 7.507, 21.487], [8.829, 3.96, 19.14], [6.269, 9.256, 23.295], [8.708, 5.76, 23.235], [4.607, 9.192, 19.594], [8.678, 7.504, 21.28], [6.983, 7.802, 18.095], [4.496, 7.441, 17.68], [5.947, 0.506, 21.48], [10.215, 1.837, 13.756], [4.924, 8.919, 13.765], [5.156, 9.185, 15.668], [9.981, 5.813, 19.617], [2.962, 7.214, 15.642], [9.798, 4.291, 17.431], [8.405, 6.022, 16.019], [8.202, 7.443, 12.128], [4.088, 7.168, 14.007], [5.917, 1.67, 12.407], [1.152, 3.13, 14.579], [9.675, 10.046, 15.935], [5.961, 8.09, 12.121], [10.461, 8.183, 14.369], [9.703, 7.087, 17.279], [9.818, 10.065, 9.882], [5.16, 4.327, 14.925], [0.945, 2.31, 16.953]]}, "run_times": ["melt and quench of 2 cells with the learned potential PET-MAD, 64 runs (160 atoms): 2,447 to 7,797 s each on 4 vCPUs (AMD EPYC, Intel Xeon).", "r²SCAN relaxation, 121 runs (160 atoms): 114 to 1,939 s each on 16 vCPUs (AMD EPYC, Intel Xeon).", "HSE06 single point, 3 runs (160 atoms): 553 to 1,151 s each on 16 vCPUs (AMD EPYC, Intel Xeon)."]}